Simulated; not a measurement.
{"formula": "Na5SnAs3", "space_group": "P2_1/c", "property": "Bader charges", "method": {"name": "r²SCAN, with Bader's analysis of the density", "program": "our DFT code", "known_error": "In our tests on over 100 crystals, our DFT code's and VASP's mean charges of an element differed by 0.01 e in the median, and by about 0.3 e at most, in perchlorates, where our DFT code's match a calculation with all the electrons."}, "notes": ["Sites are numbered by element in the order of the structure's list, and are given only where an element's atoms differ by 0.05 e or more.", "A Bader charge is not an oxidation state: in a salt it's usually smaller, and in an alloy it also counts how the atoms share the space.", "Our own script averages the atoms' charges, and gives any maximum of the density on a bond between two like atoms of a non-metal or metalloid to those atoms.", "The values leave out spin–orbit coupling."], "structure": {"cell": {"a": 8.521, "b": 7.607, "c": 16.002, "beta": 121.66}, "sites": [["Na", "4e", 0.0059, 0.1604, 0.0821], ["Na", "4e", 0.0917, 0.0043, 0.7595], ["Na", "4e", 0.2544, 0.5225, 0.0872], ["Na", "4e", 0.3147, 0.6415, 0.7432], ["Na", "4e", 0.4104, 0.0393, 0.0886], ["Sn", "4e", 0.3379, 0.1471, 0.4098], ["As", "4e", 0.0587, 0.2317, 0.9171], ["As", "4e", 0.3326, 0.7064, 0.9288], ["As", "4e", 0.3616, 0.2466, 0.2612]], "relaxed_in": "r²SCAN", "starting_structure": "a measured one from the Crystallography Open Database"}, "values": {"mean_charges_e": {"Na": 0.81, "Sn": 0.64, "As": -1.57}, "charges_of_unlike_sites_e": {"As1": -1.68, "As2": -1.37, "As3": -1.66}, "mean_basin_volumes_Å3": {"Na": 10.7, "Sn": 24.9, "As": 47.4}}, "ground_state": {"method": "r²SCAN", "program": "our DFT code", "energy_above_hull_meV_per_atom": 0, "magnetic_order": "none"}, "notes_on_the_results": {"notes": ["The remaining notes are on the crystal's structure and ground state.", "At its size, the gap in r²SCAN is typically 20 to 40% too narrow, by our tests, and can be under half the real one."]}, "run_times": {"this_property": ["Our DFT code, r²SCAN single point with Bader charges (36 atoms, 48 k-points): 35 s on 16 vCPUs (AMD EPYC)."]}}